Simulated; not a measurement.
{"series": "Responses to fields and strains: Fluorite oxides with 4 La on cation sites, 2 Si on cation sites and 2 anion vacancies, in a cell of 32 formula units, stress-free", "what_changes": "the host", "about": "These values are gathered from the members' own records, and the series may have further members that aren't given here. A pair of members is compared in the methods that have both. The methods disagree on it if two put it in opposite orders, each by more than any stated margin, and it's otherwise too close to tell if one is within that margin. Signs are counted likewise. A percentage is null where the mean size is within the margin. Agreement between methods doesn't show that they're right.", "quantities": [{"quantity": "the polar phase's mean static permittivity", "methods_and_checks": ["DFT, for one domain at 0 K, from structures that the learned potential PET-MAD proposed. Each functional has its own relaxations. Against measurements, the static permittivity of stress-free cells in r²SCAN+rVV10 had errors of −31 to +145% (8 values) in HfO2 and its alloys and −11 to +27% (6 values) in ZrO2 and its alloys."], "members": [{"member": "Hf0.5Zr0.5O2", "note": "In r²SCAN and HSE06 the polar cell lies 25 to 26% of the way from the pure phase to the monoclinic phase, so its piezoelectric constants can be far from an undistorted one's.", "r²SCAN+rVV10": 25.1, "r²SCAN": 25.6, "PBEsol": 27.0, "LDA": 28.8, "HSE06": 24.8}, {"member": "HfO2", "r²SCAN+rVV10": 23.8, "r²SCAN": 24.2, "PBEsol": 24.8, "LDA": 24.4, "HSE06": 23.2}, {"member": "ZrO2", "note": "In every method the polar cell lies 26 to 28% of the way from the pure phase to the tetragonal phase, so its piezoelectric constants can be far from an undistorted one's. The polar phase's ions don't respond linearly to fields of ±1 MV/cm in r²SCAN+rVV10, so its linear values may hold only for much smaller ones.", "r²SCAN+rVV10": 28.0, "PBEsol": 34.8, "LDA": 35.6}], "agreement": {"margin": 0.3, "all methods": {"on_each_member's_sign": {"agree": 3, "disagree": 0}, "on_each_pair's_order": {"agree": 3, "disagree": 0}}, "PBEsol against r²SCAN+rVV10": {"on_each_member's_sign": {"agree": 3, "disagree": 0}, "on_each_pair's_order": {"agree": 3, "disagree": 0}, "mean_difference": 3.23, "mean_absolute_difference_as_percent_of_the_mean_size": 12.6, "mean_absolute_difference_in_changes_between_members_as_percent_of_their_mean_size": 138.1}, "LDA against r²SCAN+rVV10": {"on_each_member's_sign": {"agree": 3, "disagree": 0}, "on_each_pair's_order": {"agree": 3, "disagree": 0}, "mean_difference": 3.97, "mean_absolute_difference_as_percent_of_the_mean_size": 15.5, "mean_absolute_difference_in_changes_between_members_as_percent_of_their_mean_size": 166.7}, "r²SCAN against r²SCAN+rVV10": {"on_each_member's_sign": {"agree": 2, "disagree": 0}, "on_each_pair's_order": {"agree": 1, "disagree": 0}, "mean_difference": 0.45, "mean_absolute_difference_as_percent_of_the_mean_size": 1.8, "mean_absolute_difference_in_changes_between_members_as_percent_of_their_mean_size": 7.7}, "HSE06 against r²SCAN+rVV10": {"on_each_member's_sign": {"agree": 2, "disagree": 0}, "on_each_pair's_order": {"agree": 1, "disagree": 0}, "mean_difference": -0.45, "mean_absolute_difference_as_percent_of_the_mean_size": 1.8, "mean_absolute_difference_in_changes_between_members_as_percent_of_their_mean_size": 23.1}}}, {"quantity": "the polar phase's e33, in C/m²", "methods_and_checks": ["DFT, for one domain at 0 K, from structures that the learned potential PET-MAD proposed. Each functional has its own relaxations. Signs are for an axis along the polarisation, as counted from the fluorite structure. This quantity wasn't checked against measurements in HfO2 or ZrO2."], "members": [{"member": "Hf0.5Zr0.5O2", "note": "In r²SCAN and HSE06 the polar cell lies 25 to 26% of the way from the pure phase to the monoclinic phase, so its piezoelectric constants can be far from an undistorted one's.", "r²SCAN": 0.39, "PBEsol": 0.21, "LDA": 0.89, "HSE06": 0.56}, {"member": "HfO2", "r²SCAN": -0.61, "PBEsol": -0.53, "LDA": -0.51}, {"member": "ZrO2", "note": "In every method the polar cell lies 26 to 28% of the way from the pure phase to the tetragonal phase, so its piezoelectric constants can be far from an undistorted one's. The polar phase's ions don't respond linearly to fields of ±1 MV/cm in r²SCAN+rVV10, so its linear values may hold only for much smaller ones.", "PBEsol": -2.46, "LDA": -2.47}]}, {"quantity": "the polar phase's d33 with its plane clamped, in pm/V", "methods_and_checks": ["DFT, for one domain at 0 K, from structures that the learned potential PET-MAD proposed. Each functional has its own relaxations. Signs are for an axis along the polarisation, as counted from the fluorite structure. This quantity wasn't checked against measurements in HfO2 or ZrO2."], "members": [{"member": "Hf0.5Zr0.5O2", "note": "In r²SCAN and HSE06 the polar cell lies 25 to 26% of the way from the pure phase to the monoclinic phase, so its piezoelectric constants can be far from an undistorted one's.", "r²SCAN+rVV10": 0.0, "r²SCAN": 1.05, "PBEsol": 0.37, "LDA": 2.88, "HSE06": 1.7}, {"member": "HfO2", "r²SCAN": -2.18, "PBEsol": -1.8, "LDA": -1.65, "HSE06": -2.35}, {"member": "ZrO2", "note": "In every method the polar cell lies 26 to 28% of the way from the pure phase to the tetragonal phase, so its piezoelectric constants can be far from an undistorted one's. The polar phase's ions don't respond linearly to fields of ±1 MV/cm in r²SCAN+rVV10, so its linear values may hold only for much smaller ones.", "PBEsol": -8.71, "LDA": -7.94}]}, {"quantity": "the tetragonal phase's mean static permittivity", "methods_and_checks": ["DFT, for one domain at 0 K, from structures that the learned potential PET-MAD proposed. Each functional has its own relaxations. Against measurements, the static permittivity of stress-free cells in r²SCAN+rVV10 had errors of −31 to +145% (8 values) in HfO2 and its alloys and −11 to +27% (6 values) in ZrO2 and its alloys."], "members": [{"member": "Hf0.5Zr0.5O2", "note": "In every method the tetragonal cell has distorted with the cell's own period, and only 36 to 46% of the Hf and Zr that could have eight bonds keep them. That can halve its permittivity.", "r²SCAN+rVV10": 26.4, "r²SCAN": 27.6, "PBEsol": 27.0, "LDA": 25.0, "HSE06": 26.5}, {"member": "HfO2", "note": "In every method the tetragonal cell has distorted with the cell's own period, and only 41 to 46% of the Hf and Zr that could have eight bonds keep them. That can halve its permittivity.", "r²SCAN+rVV10": 25.3, "r²SCAN": 26.6, "PBEsol": 26.3, "LDA": 24.5, "HSE06": 25.3}, {"member": "ZrO2", "note": "In every method the tetragonal cell has distorted with the cell's own period, and only 41 to 51% of the Hf and Zr that could have eight bonds keep them. That can halve its permittivity.", "r²SCAN+rVV10": 27.5, "r²SCAN": 28.7, "PBEsol": 28.3, "LDA": 26.4, "HSE06": 28.4}], "agreement": {"margin": 0.3, "all methods": {"on_each_member's_sign": {"agree": 3, "disagree": 0}, "on_each_pair's_order": {"agree": 3, "disagree": 0}}, "r²SCAN against r²SCAN+rVV10": {"on_each_member's_sign": {"agree": 3, "disagree": 0}, "on_each_pair's_order": {"agree": 3, "disagree": 0}, "mean_difference": 1.23, "mean_absolute_difference_as_percent_of_the_mean_size": 4.7, "mean_absolute_difference_in_changes_between_members_as_percent_of_their_mean_size": 4.5}, "PBEsol against r²SCAN+rVV10": {"on_each_member's_sign": {"agree": 3, "disagree": 0}, "on_each_pair's_order": {"agree": 3, "disagree": 0}, "mean_difference": 0.8, "mean_absolute_difference_as_percent_of_the_mean_size": 3.0, "mean_absolute_difference_in_changes_between_members_as_percent_of_their_mean_size": 18.2}, "LDA against r²SCAN+rVV10": {"on_each_member's_sign": {"agree": 3, "disagree": 0}, "on_each_pair's_order": {"agree": 3, "disagree": 0}, "mean_difference": -1.1, "mean_absolute_difference_as_percent_of_the_mean_size": 4.2, "mean_absolute_difference_in_changes_between_members_as_percent_of_their_mean_size": 27.3}, "HSE06 against r²SCAN+rVV10": {"on_each_member's_sign": {"agree": 3, "disagree": 0}, "on_each_pair's_order": {"agree": 3, "disagree": 0}, "mean_difference": 0.333, "mean_absolute_difference_as_percent_of_the_mean_size": 1.3, "mean_absolute_difference_in_changes_between_members_as_percent_of_their_mean_size": 40.9}}}, {"quantity": "the monoclinic phase's mean static permittivity", "methods_and_checks": ["DFT, for one domain at 0 K, from structures that the learned potential PET-MAD proposed. Each functional has its own relaxations. Against measurements, the static permittivity of stress-free cells in r²SCAN+rVV10 had errors of −31 to +145% (8 values) in HfO2 and its alloys and −11 to +27% (6 values) in ZrO2 and its alloys."], "members": [{"member": "Hf0.5Zr0.5O2", "r²SCAN+rVV10": 19.4, "r²SCAN": 20.0, "PBEsol": 20.4, "LDA": 19.2}, {"member": "HfO2", "note": "In HSE06 the monoclinic cell lies 25% of the way from the pure phase to the tetragonal phase, so its permittivity can be far from an undistorted one's. Of two searches for the stress-free monoclinic phase, before any neutral vacancy was added, the less distorted cell was kept, which lay 19% of the way to another phase or variant. The other, at 26%, was 3 meV per formula unit lower in r²SCAN+rVV10.", "r²SCAN+rVV10": 17.9, "r²SCAN": 18.0, "PBEsol": 18.5, "LDA": 17.7, "HSE06": 17.3}, {"member": "ZrO2", "r²SCAN+rVV10": 20.5, "r²SCAN": 21.3, "PBEsol": 21.5, "LDA": 20.2, "HSE06": 21.6}], "agreement": {"margin": 0.2, "all methods": {"on_each_member's_sign": {"agree": 3, "disagree": 0}, "on_each_pair's_order": {"agree": 3, "disagree": 0}}, "r²SCAN against r²SCAN+rVV10": {"on_each_member's_sign": {"agree": 3, "disagree": 0}, "on_each_pair's_order": {"agree": 3, "disagree": 0}, "mean_difference": 0.5, "mean_absolute_difference_as_percent_of_the_mean_size": 2.6, "mean_absolute_difference_in_changes_between_members_as_percent_of_their_mean_size": 26.9}, "PBEsol against r²SCAN+rVV10": {"on_each_member's_sign": {"agree": 3, "disagree": 0}, "on_each_pair's_order": {"agree": 3, "disagree": 0}, "mean_difference": 0.867, "mean_absolute_difference_as_percent_of_the_mean_size": 4.5, "mean_absolute_difference_in_changes_between_members_as_percent_of_their_mean_size": 15.4}, "LDA against r²SCAN+rVV10": {"on_each_member's_sign": {"agree": 3, "disagree": 0}, "on_each_pair's_order": {"agree": 3, "disagree": 0}, "mean_difference": -0.233, "mean_absolute_difference_as_percent_of_the_mean_size": 1.2, "mean_absolute_difference_in_changes_between_members_as_percent_of_their_mean_size": 3.8}, "HSE06 against r²SCAN+rVV10": {"on_each_member's_sign": {"agree": 2, "disagree": 0}, "on_each_pair's_order": {"agree": 1, "disagree": 0}, "mean_difference": 0.25, "mean_absolute_difference_as_percent_of_the_mean_size": 4.4, "mean_absolute_difference_in_changes_between_members_as_percent_of_their_mean_size": 65.4}}}]}